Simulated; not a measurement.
{"formula": "V2GeC", "space_group": "P6_3/mmc", "property": "relaxed structure and ground state", "method": {"name": "r²SCAN+D4", "program": "dft", "in_general": "The crystal is relaxed with density functional theory in a plane-wave PAW code, using r²SCAN+D4, with spin. That is r²SCAN, a meta-GGA functional, with the D4 correction for dispersion forces. DFT starts from a learned potential's guess (PET-MAD or PET-OMat) where that lies near the starting structure, and from the starting structure too where the guess goes far. A few collinear magnetic orders are tried wherever a moment survives, and the relaxation keeps the starting symmetry unless such an order lowers it. All this is at 0 K, for perfectly ordered crystals, without zero-point energy, spin–orbit coupling or a Hubbard U. D4 adds an attraction between pairs of atoms, whose strength goes by their elements, their numbers of neighbours and their estimated charges, and a term for triples. For many elements the pairs' strength can change abruptly with the number of neighbours, which put steps of up to 40 meV per atom in the energies of their measured crystals as we scaled the cells. Such steps turned up with Be, Na, Mg, K, Ca, Cr, Mn, Fe, Co, Ni, Rb, Sr, Tc, Ru, Pd, In, Sn, Cs, Ba, Eu, Re, Os, Tl and Pb, though seldom with some of them. Smaller ones, of up to about 7 meV per atom, also turned up with some of the other elements, most often Mo and W."}, "values": {"volume_Å3_per_atom": 11.63, "density_g_per_cm3": 6.66, "formation_energy_eV_per_atom": -0.564, "band_gap_eV": 0.0, "magnetic_order": "none"}, "structure": {"cell": {"a": 2.992, "c": 12.004}, "sites": [["V", "4f", "1/3", "2/3", 0.589], ["Ge", "2c", "1/3", "2/3", 0.25], ["C", "2a", 0, 0, 0]], "relaxed_in": "r²SCAN+D4", "starting_structure": "a calculated one from the Materials Project", "before_relaxation": {"space_group": "P6_3/mmc", "cell": {"a": 3.005, "c": 12.024}, "sites": [["V", "4f", "1/3", "2/3", 0.5892], ["Ge", "2c", "1/3", "2/3", 0.25], ["C", "2a", 0, 0, 0]]}}, "notes_on_the_results": {"notes": ["Relaxed V₂GeC: space group P6_3/mmc, 8 atoms in the primitive cell, 11.63 Å³ per atom, 6.66 g/cm³", "Neighbours: V has 3 C at 2.03 Å, 3 Ge at 2.59 Å and 9 V (3 at 2.75 and 6 at 2.99 Å). Ge has 6 V at 2.59 Å and 6 Ge at 2.99 Å [distorted anticuboctahedron]. C has 6 V at 2.03 Å [CV₆ octahedron, angles 85 to 95°].", "Formation energy: −0.564 eV per atom, from bcc V (space group Im-3m), Ge (space group Fd-3m) and graphite (space group P6_3/mmc).", "Magnetism: no moments. No lower state came from starting with parallel or opposed spins.", "Band gap (r²SCAN+D4): none, so it is a metal. The density of states at the Fermi level, averaged over about 0.1 eV, is 0.61 per eV per atom."]}, "run_times": {"this_calculation": ["r²SCAN+D4 single point, 9 runs (8 atoms): from 3 s (432 k-points, light settings) to 10 s (432 k-points, spin-polarised, light settings) on 4 vCPUs (AMD EPYC), summing to 51 s.", "r²SCAN+D4 single point, 2 runs (16 atoms, 216 k-points, spin-polarised, light settings): 6 to 9 s each on 16 vCPUs (AMD EPYC).", "r²SCAN+D4 relaxation (8 atoms, 441 k-points, 5 steps): 6 s on 4 vCPUs (AMD EPYC).", "r²SCAN+D4 single point with band energies (8 atoms, 676 k-points, bands at 216 k-points): 9 s on 4 vCPUs (AMD EPYC).", "Together these used 8.4 vCPU-minutes."]}}